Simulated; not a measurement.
{"material": "amorphous Nb₀.₇Ta₀.₃O₂.₁₄N₀.₂₄ on 4H-SiC", "family": "amorphous insulators on GaN and silicon carbide", "design": {"channel": "4H-SiC", "host": "Nb", "guest": "Ta", "share": 0.3, "nitrogen": 0.1}, "what": "one periodic stack of amorphous Nb₀.₇Ta₀.₃O₂.₁₄N₀.₂₄ and 4H-SiC(0001), with two interfaces", "formula": "Nb19Ta8C120H24N7O69Si120", "method": "Quenched from the melt with the learned potential PET-MAD, and partly relaxed in r²SCAN with the channel's inner planes held. The barriers use this stack's line-up, HSE06 edges for the channel, and dielectric-dependent PBE0 edges for the vibrating glass. The channel is two mirrored halves, whose backs are capped with hydrogen and face each other across a gap.", "check_against_measurements": {"summary": "Barriers for holes were compared with 18 photoemission values from three groups, mostly of simple oxides on GaN. A change of insulator within one group's values was 0.63 eV off, against 1.03 eV for predicting no change, but among the metal oxides alone it was hardly better than predicting no change. Barriers for electrons failed the same check (1.6 eV off, no better than no change), and oxynitrides, the interface's own dipole and the other properties are unchecked.", "properties": {"barrier for holes": {"bar": "missed, with an error in a change of 0.63 eV, where 0.5 was allowed and predicting no change gives 1.03", "least_change_taken_as_resolved": "0.65 eV"}}, "failed": {"barrier for electrons": "an error in a change of 1.63 eV, against a bar of 0.50 and 1.60 for predicting no change"}}, "known_limit": "Against 12 measured cases on GaN and SiC, ten of this method's conduction edges were within about 0.8 eV, as often high as low. MgO's was about 3 eV too low, and that of an oxide of Al and Ti 1.5 eV too high. So a change in the barrier for electrons between insulators was no better than predicting none.", "caveats": ["By our own rule, a cell is partly crystallised if its cations' strongest Bragg peak is over half a perfect crystal's. Glassy ones have 0.15 to 0.4 of it, and some lie between.", "The hybrid's gaps of these glasses can miss those of real films by about 2 eV either way. Silica's is 9.9 eV against a measured 8.9 (Afanas'ev and Stesmans, 2000), and MgO's barriers on GaN are 2.3 eV for holes and 0.1 for electrons, against a measured 1.2 and 2.8 (Supardan and colleagues, 2019)."], "quench_ps": 13.8, "partly_crystallised": false, "strongest_bragg_peak_of_the_cations": 0.272, "barriers_ev": {"electrons": -0.328, "holes": 1.64}, "r2scan_gap_at_one_k_point_ev": 1.668, "largest_force_left_ev_angstrom": 0.048, "structure_from_learned_potential": {"lattice_angstrom": [[9.228, 5.328, 0.0], [-9.228, 5.328, 0.0], [0.0, 0.0, 49.235]], "sites_fractional": [["Si", 0.0019, 0.4998, 0.5575], ["Si", 0.1674, 0.8344, 0.5562], ["Si", 0.9993, 0.0012, 0.5545], ["Si", 0.1615, 0.3315, 0.5568], ["Si", 0.338, 0.6734, 0.5579], ["Si", 0.3309, 0.1706, 0.5572], ["Si", 0.5012, 0.5014, 0.5566], ["Si", 0.6659, 0.8357, 0.556], ["Si", 0.5014, 0.0008, 0.5566], ["Si", 0.6615, 0.3328, 0.5568], ["Si", 0.8392, 0.6722, 0.5589], ["Si", 0.8299, 0.17, 0.5572], ["C", 0.1681, 0.6676, 0.5445], ["C", 0.3341, 0.0034, 0.545], ["C", 0.1668, 0.169, 0.5432], ["C", 0.3323, 0.5018, 0.5453], ["C", 0.5004, 0.8357, 0.543], ["C", 0.4978, 0.3341, 0.5435], ["C", 0.6699, 0.6689, 0.5449], ["C", 0.832, 0.0029, 0.5439], ["C", 0.6642, 0.1685, 0.5436], ["C", 0.8331, 0.5013, 0.5458], ["C", 0.001, 0.8341, 0.5433], ["C", 0.9983, 0.3339, 0.5435], ["Si", 0.167, 0.6665, 0.5059], ["Si", 0.3336, 0.0009, 0.5059], ["Si", 0.1671, 0.1674, 0.5052], ["Si", 0.3329, 0.5004, 0.5062], ["Si", 0.4999, 0.8337, 0.5053], ["Si", 0.4994, 0.3331, 0.5054], ["Si", 0.6677, 0.667, 0.506], ["Si", 0.8328, 0.0008, 0.5055], ["Si", 0.6663, 0.167, 0.5055], ["Si", 0.8332, 0.5003, 0.5063], ["Si", 0.9998, 0.8328, 0.5054], ["Si", 0.9996, 0.3334, 0.5056], ["C", 0.1667, 0.5, 0.4928], ["C", 0.3333, 0.8333, 0.4928], ["C", 0.1667, 1.0, 0.4928], ["C", 0.3333, 0.3333, 0.4928], ["C", 0.5, 0.6667, 0.4928], ["C", 0.5, 0.1667, 0.4928], ["C", 0.6667, 0.5, 0.4928], ["C", 0.8333, 0.8333, 0.4928], ["C", 0.6667, 1.0, 0.4928], ["C", 0.8333, 0.3333, 0.4928], ["C", 0.0, 0.6667, 0.4928], ["C", 0.0, 0.1667, 0.4928], ["Si", 0.1667, 0.5, 0.4543], ["Si", 0.3333, 0.8333, 0.4543], ["Si", 0.1667, 1.0, 0.4543], ["Si", 0.3333, 0.3333, 0.4543], ["Si", 0.5, 0.6667, 0.4543], ["Si", 0.5, 0.1667, 0.4543], ["Si", 0.6667, 0.5, 0.4543], ["Si", 0.8333, 0.8333, 0.4543], ["Si", 0.6667, 1.0, 0.4543], ["Si", 0.8333, 0.3333, 0.4543], ["Si", 0.0, 0.6667, 0.4543], ["Si", 0.0, 0.1667, 0.4543], ["C", 0.1667, 0.6667, 0.4415], ["C", 0.3333, 0.0, 0.4415], ["C", 0.1667, 0.1667, 0.4415], ["C", 0.3333, 0.5, 0.4415], ["C", 0.5, 0.8333, 0.4415], ["C", 0.5, 0.3333, 0.4415], ["C", 0.6667, 0.6667, 0.4415], ["C", 0.8333, 0.0, 0.4415], ["C", 0.6667, 0.1667, 0.4415], ["C", 0.8333, 0.5, 0.4415], ["C", 0.0, 0.8333, 0.4415], ["C", 0.0, 0.3333, 0.4415], ["Si", 0.1667, 0.6667, 0.4032], ["Si", 0.3333, 0.0, 0.4032], ["Si", 0.1667, 0.1667, 0.4032], ["Si", 0.3333, 0.5, 0.4032], ["Si", 0.5, 0.8333, 0.4032], ["Si", 0.5, 0.3333, 0.4032], ["Si", 0.6667, 0.6667, 0.4032], ["Si", 0.8333, 0.0, 0.4032], ["Si", 0.6667, 0.1667, 0.4032], ["Si", 0.8333, 0.5, 0.4032], ["Si", 0.0, 0.8333, 0.4032], ["Si", 0.0, 0.3333, 0.4032], ["C", 1.0, 0.5, 0.3905], ["C", 0.1667, 0.8333, 0.3905], ["C", 0.0, 0.0, 0.3905], ["C", 0.1667, 0.3333, 0.3905], ["C", 0.3333, 0.6667, 0.3905], ["C", 0.3333, 0.1667, 0.3905], ["C", 0.5, 0.5, 0.3905], ["C", 0.6667, 0.8333, 0.3905], ["C", 0.5, 1.0, 0.3905], ["C", 0.6667, 0.3333, 0.3905], ["C", 0.8333, 0.6667, 0.3905], ["C", 0.8333, 0.1667, 0.3905], ["Si", 1.0, 0.5, 0.352], ["Si", 0.1667, 0.8333, 0.352], ["Si", 0.0, 0.0, 0.352], ["Si", 0.1667, 0.3333, 0.352], ["Si", 0.3333, 0.6667, 0.352], ["Si", 0.3333, 0.1667, 0.352], ["Si", 0.5, 0.5, 0.352], ["Si", 0.6667, 0.8333, 0.352], ["Si", 0.5, 1.0, 0.352], ["Si", 0.6667, 0.3333, 0.352], ["Si", 0.8333, 0.6667, 0.352], ["Si", 0.8333, 0.1667, 0.352], ["C", 0.1667, 0.6667, 0.3392], ["C", 0.3333, 0.0, 0.3392], ["C", 0.1667, 0.1667, 0.3392], ["C", 0.3333, 0.5, 0.3392], ["C", 0.5, 0.8333, 0.3392], ["C", 0.5, 0.3333, 0.3392], ["C", 0.6667, 0.6667, 0.3392], ["C", 0.8333, 0.0, 0.3392], ["C", 0.6667, 0.1667, 0.3392], ["C", 0.8333, 0.5, 0.3392], ["C", 0.0, 0.8333, 0.3392], ["C", 0.0, 0.3333, 0.3392], ["H", 0.1667, 0.6667, 0.3175], ["H", 0.3333, 0.0, 0.3175], ["H", 0.1667, 0.1667, 0.3175], ["H", 0.3333, 0.5, 0.3175], ["H", 0.5, 0.8333, 0.3175], ["H", 0.5, 0.3333, 0.3175], ["H", 0.6667, 0.6667, 0.3175], ["H", 0.8333, 0.0, 0.3175], ["H", 0.6667, 0.1667, 0.3175], ["H", 0.8333, 0.5, 0.3175], ["H", 0.0, 0.8333, 0.3175], ["H", 0.0, 0.3333, 0.3175], ["Si", 0.996, 0.4944, 0.9986], ["Si", 0.1668, 0.8326, 0.9987], ["Si", 0.0031, 0.0076, 1.0], ["Si", 0.1685, 0.3377, 0.0023], ["Si", 0.3356, 0.6694, 0.0], ["Si", 0.3285, 0.1685, 0.0003], ["Si", 0.4966, 0.5005, 0.002], ["Si", 0.6687, 0.8339, 0.0006], ["Si", 0.4976, 0.0007, 0.9999], ["Si", 0.6617, 0.3399, 0.9983], ["Si", 0.8397, 0.6684, 0.9984], ["Si", 0.8304, 0.168, 0.001], ["C", 0.164, 0.6644, 0.0116], ["C", 0.3305, 0.0, 0.0122], ["C", 0.1658, 0.1694, 0.0143], ["C", 0.3334, 0.5049, 0.0141], ["C", 0.5021, 0.8357, 0.0129], ["C", 0.4967, 0.333, 0.0133], ["C", 0.6706, 0.6675, 0.0122], ["C", 0.8334, 0.0018, 0.0126], ["C", 0.6633, 0.1706, 0.0117], ["C", 0.833, 0.5002, 0.012], ["C", 0.0023, 0.8374, 0.0115], ["C", 0.9981, 0.3333, 0.0132], ["Si", 0.1658, 0.666, 0.0506], ["Si", 0.3324, 0.9998, 0.0508], ["Si", 0.1665, 0.1668, 0.0518], ["Si", 0.3333, 0.5011, 0.0518], ["Si", 0.5004, 0.8337, 0.0511], ["Si", 0.4996, 0.3328, 0.0513], ["Si", 0.6681, 0.6669, 0.0509], ["Si", 0.8335, 0.0004, 0.0512], ["Si", 0.6657, 0.1678, 0.0507], ["Si", 0.8332, 0.5, 0.0506], ["Si", 0.0006, 0.834, 0.0505], ["Si", 0.9995, 0.3337, 0.0514], ["C", 0.1667, 0.5, 0.0638], ["C", 0.3333, 0.8333, 0.0638], ["C", 0.1667, 1.0, 0.0638], ["C", 0.3333, 0.3333, 0.0638], ["C", 0.5, 0.6667, 0.0638], ["C", 0.5, 0.1667, 0.0638], ["C", 0.6667, 0.5, 0.0638], ["C", 0.8333, 0.8333, 0.0638], ["C", 0.6667, 1.0, 0.0638], ["C", 0.8333, 0.3333, 0.0638], ["C", 0.0, 0.6667, 0.0638], ["C", 0.0, 0.1667, 0.0638], ["Si", 0.1667, 0.5, 0.1023], ["Si", 0.3333, 0.8333, 0.1023], ["Si", 0.1667, 1.0, 0.1023], ["Si", 0.3333, 0.3333, 0.1023], ["Si", 0.5, 0.6667, 0.1023], ["Si", 0.5, 0.1667, 0.1023], ["Si", 0.6667, 0.5, 0.1023], ["Si", 0.8333, 0.8333, 0.1023], ["Si", 0.6667, 1.0, 0.1023], ["Si", 0.8333, 0.3333, 0.1023], ["Si", 0.0, 0.6667, 0.1023], ["Si", 0.0, 0.1667, 0.1023], ["C", 0.1667, 0.6667, 0.1151], ["C", 0.3333, 0.0, 0.1151], ["C", 0.1667, 0.1667, 0.1151], ["C", 0.3333, 0.5, 0.1151], ["C", 0.5, 0.8333, 0.1151], ["C", 0.5, 0.3333, 0.1151], ["C", 0.6667, 0.6667, 0.1151], ["C", 0.8333, 0.0, 0.1151], ["C", 0.6667, 0.1667, 0.1151], ["C", 0.8333, 0.5, 0.1151], ["C", 0.0, 0.8333, 0.1151], ["C", 0.0, 0.3333, 0.1151], ["Si", 0.1667, 0.6667, 0.1534], ["Si", 0.3333, 0.0, 0.1534], ["Si", 0.1667, 0.1667, 0.1534], ["Si", 0.3333, 0.5, 0.1534], ["Si", 0.5, 0.8333, 0.1534], ["Si", 0.5, 0.3333, 0.1534], ["Si", 0.6667, 0.6667, 0.1534], ["Si", 0.8333, 0.0, 0.1534], ["Si", 0.6667, 0.1667, 0.1534], ["Si", 0.8333, 0.5, 0.1534], ["Si", 0.0, 0.8333, 0.1534], ["Si", 0.0, 0.3333, 0.1534], ["C", 1.0, 0.5, 0.1661], ["C", 0.1667, 0.8333, 0.1661], ["C", 0.0, 0.0, 0.1661], ["C", 0.1667, 0.3333, 0.1661], ["C", 0.3333, 0.6667, 0.1661], ["C", 0.3333, 0.1667, 0.1661], ["C", 0.5, 0.5, 0.1661], ["C", 0.6667, 0.8333, 0.1661], ["C", 0.5, 1.0, 0.1661], ["C", 0.6667, 0.3333, 0.1661], ["C", 0.8333, 0.6667, 0.1661], ["C", 0.8333, 0.1667, 0.1661], ["Si", 1.0, 0.5, 0.2046], ["Si", 0.1667, 0.8333, 0.2046], ["Si", 0.0, 0.0, 0.2046], ["Si", 0.1667, 0.3333, 0.2046], ["Si", 0.3333, 0.6667, 0.2046], ["Si", 0.3333, 0.1667, 0.2046], ["Si", 0.5, 0.5, 0.2046], ["Si", 0.6667, 0.8333, 0.2046], ["Si", 0.5, 1.0, 0.2046], ["Si", 0.6667, 0.3333, 0.2046], ["Si", 0.8333, 0.6667, 0.2046], ["Si", 0.8333, 0.1667, 0.2046], ["C", 0.1667, 0.6667, 0.2174], ["C", 0.3333, 0.0, 0.2174], ["C", 0.1667, 0.1667, 0.2174], ["C", 0.3333, 0.5, 0.2174], ["C", 0.5, 0.8333, 0.2174], ["C", 0.5, 0.3333, 0.2174], ["C", 0.6667, 0.6667, 0.2174], ["C", 0.8333, 0.0, 0.2174], ["C", 0.6667, 0.1667, 0.2174], ["C", 0.8333, 0.5, 0.2174], ["C", 0.0, 0.8333, 0.2174], ["C", 0.0, 0.3333, 0.2174], ["H", 0.1667, 0.6667, 0.2391], ["H", 0.3333, 0.0, 0.2391], ["H", 0.1667, 0.1667, 0.2391], ["H", 0.3333, 0.5, 0.2391], ["H", 0.5, 0.8333, 0.2391], ["H", 0.5, 0.3333, 0.2391], ["H", 0.6667, 0.6667, 0.2391], ["H", 0.8333, 0.0, 0.2391], ["H", 0.6667, 0.1667, 0.2391], ["H", 0.8333, 0.5, 0.2391], ["H", 0.0, 0.8333, 0.2391], ["H", 0.0, 0.3333, 0.2391], ["Ta", 0.662, 0.1759, 0.6162], ["O", 0.8653, 0.993, 0.7195], ["O", 0.5134, 0.9998, 0.5902], ["O", 0.1647, 0.8302, 0.5895], ["O", 0.7299, 0.1779, 0.9141], ["N", 0.0093, 0.7871, 0.9099], ["O", 0.0213, 0.3048, 0.822], ["Ta", 0.91, 0.3337, 0.7967], ["O", 0.7628, 0.4981, 0.8641], ["O", 0.686, 0.824, 0.6391], ["O", 0.8775, 0.4624, 0.9171], ["O", 0.5268, 0.846, 0.9184], ["O", 0.7342, 0.6542, 0.8174], ["O", 0.0047, 0.8153, 0.8121], ["Nb", 0.8899, 0.6333, 0.8363], ["O", 0.686, 0.7142, 0.6978], ["Nb", 0.8384, 0.8015, 0.7229], ["O", 0.3545, 0.2858, 0.8676], ["O", 0.9174, 0.2096, 0.768], ["O", 0.8944, 0.8051, 0.861], ["Nb", 0.9926, 0.9501, 0.8844], ["O", 0.8367, 0.2758, 0.8655], ["O", 0.9918, 0.827, 0.7004], ["Ta", 0.8853, 0.2949, 0.9372], ["O", 0.1747, 0.3432, 0.9695], ["O", 0.3693, 0.9742, 0.9138], ["Ta", 0.5513, 0.4311, 0.9388], ["N", 0.184, 0.6882, 0.9201], ["O", 0.6805, 0.8356, 0.9672], ["Nb", 0.8055, 0.1203, 0.7369], ["O", 0.9033, 0.4991, 0.8151], ["Nb", 0.3255, 0.4916, 0.653], ["O", 0.372, 0.836, 0.8699], ["O", 0.651, 0.3617, 0.9653], ["O", 0.3223, 0.186, 0.5911], ["O", 0.0789, 0.6252, 0.7106], ["Nb", 0.7286, 0.3459, 0.8875], ["O", 0.8269, 0.3135, 0.6365], ["Nb", 0.361, 0.1878, 0.8939], ["O", 0.0945, 0.6895, 0.6454], ["O", 0.5911, 0.0034, 0.6368], ["O", 0.197, 0.9815, 0.8739], ["O", 0.6322, 0.0143, 0.748], ["O", 0.8398, 0.9841, 0.8174], ["Nb", 0.0009, 0.6654, 0.9366], ["O", 0.0063, 0.0025, 0.5873], ["O", 0.4773, 0.9843, 0.967], ["O", 0.3084, 0.1732, 0.9675], ["O", 0.3464, 0.6886, 0.9669], ["O", 0.6559, 0.8366, 0.5891], ["Nb", 0.999, 0.6727, 0.6793], ["O", 0.9815, 0.4746, 0.965], ["O", 0.1382, 0.4474, 0.6411], ["Ta", 0.4798, 0.351, 0.6177], ["O", 0.0618, 0.6791, 0.8594], ["O", 0.6821, 0.9891, 0.864], ["O", 0.3638, 0.7011, 0.5907], ["O", 0.8378, 0.5086, 0.6864], ["Nb", 0.862, 0.1433, 0.8439], ["Nb", 0.8498, 0.8336, 0.8009], ["Nb", 0.1837, 0.8, 0.8861], ["O", 0.137, 0.3104, 0.5899], ["O", 0.1539, 0.0947, 0.9123], ["O", 0.8669, 0.6905, 0.592], ["O", 0.9517, 0.471, 0.7642], ["O", 0.9858, 0.1052, 0.8661], ["O", 0.2921, 0.2954, 0.6345], ["Nb", 0.9044, 0.4945, 0.7294], ["O", 0.3161, 0.4805, 0.6876], ["Nb", 0.3513, 0.8314, 0.9414], ["Nb", 0.5235, 0.8295, 0.616], ["N", 0.5663, 0.3155, 0.9091], ["O", 0.4122, 0.6945, 0.6436], ["Nb", 0.6887, 0.6837, 0.6584], ["N", 0.5381, 0.5073, 0.6452], ["O", 0.0286, 0.2615, 0.926], ["O", 0.5341, 0.2319, 0.6358], ["O", 0.4864, 0.4965, 0.9696], ["Nb", 0.0325, 0.7825, 0.6188], ["Nb", 0.1629, 0.1959, 0.945], ["O", 0.1704, 0.817, 0.9646], ["O", 0.825, 0.1731, 0.9678], ["Ta", 0.9872, 0.3357, 0.6155], ["O", 0.7501, 0.1912, 0.8132], ["O", 0.992, 0.165, 0.6322], ["O", 0.8689, 0.6724, 0.9653], ["N", 0.818, 0.187, 0.5914], ["O", 0.8663, 0.7016, 0.6493], ["O", 0.8454, 0.9282, 0.9116], ["O", 0.8181, 0.2923, 0.7206], ["O", 0.8197, 0.6092, 0.7357], ["O", 0.8337, 0.8325, 0.7627], ["Ta", 0.1231, 0.1238, 0.6163], ["Ta", 0.677, 0.8016, 0.9297], ["O", 0.632, 0.3174, 0.5903], ["O", 0.3517, 0.3307, 0.9251], ["O", 0.0126, 0.4913, 0.5907], ["O", 0.5049, 0.4895, 0.5895], ["O", 0.0191, 0.0364, 0.9668], ["Nb", 0.5386, 0.9848, 0.8851], ["N", 0.1056, 0.9609, 0.6351], ["O", 0.5362, 0.1491, 0.8725], ["N", 0.6437, 0.6184, 0.9229]]}, "structure_after_r2scan": {"lattice_angstrom": [[9.228, 5.328, 0.0], [-9.228, 5.328, 0.0], [0.0, 0.0, 49.235]], "sites_fractional": [["Si", 0.0019, 0.4981, 0.5574], ["Si", 0.1672, 0.8327, 0.5561], ["Si", 0.999, 0.9997, 0.5542], ["Si", 0.1611, 0.3297, 0.5566], ["Si", 0.338, 0.6714, 0.5576], ["Si", 0.3297, 0.168, 0.5567], ["Si", 0.5007, 0.4989, 0.5564], ["Si", 0.6664, 0.8336, 0.5558], ["Si", 0.5016, 0.9991, 0.5564], ["Si", 0.6611, 0.3306, 0.5565], ["Si", 0.8388, 0.67, 0.5586], ["Si", 0.8301, 0.1684, 0.5568], ["C", 0.1681, 0.6661, 0.5445], ["C", 0.334, 0.0014, 0.5449], ["C", 0.1661, 0.1673, 0.543], ["C", 0.3322, 0.4999, 0.5454], ["C", 0.5008, 0.834, 0.543], ["C", 0.4973, 0.3321, 0.5434], ["C", 0.6693, 0.6667, 0.5449], ["C", 0.8318, 0.001, 0.5437], ["C", 0.6641, 0.1669, 0.5434], ["C", 0.8329, 0.4993, 0.5458], ["C", 0.0008, 0.8327, 0.5433], ["C", 0.9985, 0.3328, 0.5434], ["Si", 0.167, 0.6661, 0.5059], ["Si", 0.3336, 0.0005, 0.5058], ["Si", 0.167, 0.1672, 0.5051], ["Si", 0.3328, 0.5, 0.5061], ["Si", 0.5, 0.8334, 0.5053], ["Si", 0.4992, 0.3327, 0.5054], ["Si", 0.6676, 0.6666, 0.506], ["Si", 0.8327, 0.0004, 0.5054], ["Si", 0.6662, 0.1667, 0.5054], ["Si", 0.8332, 0.4998, 0.5063], ["Si", 0.9998, 0.8325, 0.5053], ["Si", 0.9996, 0.3332, 0.5055], ["C", 0.1667, 0.5, 0.4928], ["C", 0.3333, 0.8333, 0.4928], ["C", 0.1667, 1.0, 0.4928], ["C", 0.3333, 0.3333, 0.4928], ["C", 0.5, 0.6667, 0.4928], ["C", 0.5, 0.1667, 0.4928], ["C", 0.6667, 0.5, 0.4928], ["C", 0.8333, 0.8333, 0.4928], ["C", 0.6667, 1.0, 0.4928], ["C", 0.8333, 0.3333, 0.4928], ["C", 0.0, 0.6667, 0.4928], ["C", 0.0, 0.1667, 0.4928], ["Si", 0.1667, 0.5, 0.4543], ["Si", 0.3333, 0.8333, 0.4543], ["Si", 0.1667, 1.0, 0.4543], ["Si", 0.3333, 0.3333, 0.4543], ["Si", 0.5, 0.6667, 0.4543], ["Si", 0.5, 0.1667, 0.4543], ["Si", 0.6667, 0.5, 0.4543], ["Si", 0.8333, 0.8333, 0.4543], ["Si", 0.6667, 1.0, 0.4543], ["Si", 0.8333, 0.3333, 0.4543], ["Si", 0.0, 0.6667, 0.4543], ["Si", 0.0, 0.1667, 0.4543], ["C", 0.1667, 0.6667, 0.4415], ["C", 0.3333, 0.0, 0.4415], ["C", 0.1667, 0.1667, 0.4415], ["C", 0.3333, 0.5, 0.4415], ["C", 0.5, 0.8333, 0.4415], ["C", 0.5, 0.3333, 0.4415], ["C", 0.6667, 0.6667, 0.4415], ["C", 0.8333, 0.0, 0.4415], ["C", 0.6667, 0.1667, 0.4415], ["C", 0.8333, 0.5, 0.4415], ["C", 0.0, 0.8333, 0.4415], ["C", 0.0, 0.3333, 0.4415], ["Si", 0.1667, 0.6667, 0.4032], ["Si", 0.3333, 0.0, 0.4032], ["Si", 0.1667, 0.1667, 0.4032], ["Si", 0.3333, 0.5, 0.4032], ["Si", 0.5, 0.8333, 0.4032], ["Si", 0.5, 0.3333, 0.4032], ["Si", 0.6667, 0.6667, 0.4032], ["Si", 0.8333, 0.0, 0.4032], ["Si", 0.6667, 0.1667, 0.4032], ["Si", 0.8333, 0.5, 0.4032], ["Si", 0.0, 0.8333, 0.4032], ["Si", 0.0, 0.3333, 0.4032], ["C", 1.0, 0.5, 0.3905], ["C", 0.1667, 0.8333, 0.3905], ["C", 0.0, 0.0, 0.3905], ["C", 0.1667, 0.3333, 0.3905], ["C", 0.3333, 0.6667, 0.3905], ["C", 0.3333, 0.1667, 0.3905], ["C", 0.5, 0.5, 0.3905], ["C", 0.6667, 0.8333, 0.3905], ["C", 0.5, 1.0, 0.3905], ["C", 0.6667, 0.3333, 0.3905], ["C", 0.8333, 0.6667, 0.3905], ["C", 0.8333, 0.1667, 0.3905], ["Si", 1.0, 0.5, 0.352], ["Si", 0.1667, 0.8333, 0.352], ["Si", 0.0, 0.0, 0.352], ["Si", 0.1667, 0.3333, 0.352], ["Si", 0.3333, 0.6667, 0.352], ["Si", 0.3333, 0.1667, 0.352], ["Si", 0.5, 0.5, 0.352], ["Si", 0.6667, 0.8333, 0.352], ["Si", 0.5, 1.0, 0.352], ["Si", 0.6667, 0.3333, 0.352], ["Si", 0.8333, 0.6667, 0.352], ["Si", 0.8333, 0.1667, 0.352], ["C", 0.1667, 0.6667, 0.3392], ["C", 0.3333, 0.0, 0.3392], ["C", 0.1667, 0.1667, 0.3392], ["C", 0.3333, 0.5, 0.3392], ["C", 0.5, 0.8333, 0.3392], ["C", 0.5, 0.3333, 0.3392], ["C", 0.6667, 0.6667, 0.3392], ["C", 0.8333, 0.0, 0.3392], ["C", 0.6667, 0.1667, 0.3392], ["C", 0.8333, 0.5, 0.3392], ["C", 0.0, 0.8333, 0.3392], ["C", 0.0, 0.3333, 0.3392], ["H", 0.1667, 0.6667, 0.3175], ["H", 0.3333, 0.0, 0.3175], ["H", 0.1667, 0.1667, 0.3175], ["H", 0.3333, 0.5, 0.3175], ["H", 0.5, 0.8333, 0.3175], ["H", 0.5, 0.3333, 0.3175], ["H", 0.6667, 0.6667, 0.3175], ["H", 0.8333, 0.0, 0.3175], ["H", 0.6667, 0.1667, 0.3175], ["H", 0.8333, 0.5, 0.3175], ["H", 0.0, 0.8333, 0.3175], ["H", 0.0, 0.3333, 0.3175], ["Si", 0.9965, 0.4921, 0.999], ["Si", 0.1675, 0.8307, 0.9989], ["Si", 0.0036, 0.0049, 0.0001], ["Si", 0.1685, 0.335, 0.0021], ["Si", 0.3362, 0.667, 0.0002], ["Si", 0.3298, 0.1669, 0.0003], ["Si", 0.4971, 0.4983, 0.0018], ["Si", 0.6695, 0.8317, 0.0005], ["Si", 0.4984, 0.9988, 0.9999], ["Si", 0.6622, 0.3373, 0.9986], ["Si", 0.8398, 0.6659, 0.9985], ["Si", 0.8312, 0.1655, 0.0012], ["C", 0.1648, 0.6629, 0.0116], ["C", 0.3315, 0.9987, 0.0121], ["C", 0.1666, 0.1675, 0.0142], ["C", 0.3336, 0.5024, 0.0139], ["C", 0.503, 0.8341, 0.0127], ["C", 0.4974, 0.3315, 0.0133], ["C", 0.6706, 0.6653, 0.0121], ["C", 0.834, 0.9996, 0.0126], ["C", 0.6642, 0.1685, 0.0116], ["C", 0.8334, 0.4982, 0.012], ["C", 0.0027, 0.8354, 0.0114], ["C", 0.9989, 0.3311, 0.0133], ["Si", 0.1658, 0.6656, 0.0506], ["Si", 0.3326, 0.9996, 0.0508], ["Si", 0.1666, 0.1666, 0.0517], ["Si", 0.3332, 0.5006, 0.0517], ["Si", 0.5006, 0.8334, 0.0511], ["Si", 0.4996, 0.3325, 0.0513], ["Si", 0.668, 0.6663, 0.0509], ["Si", 0.8336, 0.9999, 0.0512], ["Si", 0.6657, 0.1673, 0.0507], ["Si", 0.8331, 0.4995, 0.0506], ["Si", 0.0007, 0.8337, 0.0506], ["Si", 0.9996, 0.3332, 0.0514], ["C", 0.1667, 0.5, 0.0638], ["C", 0.3333, 0.8333, 0.0638], ["C", 0.1667, 1.0, 0.0638], ["C", 0.3333, 0.3333, 0.0638], ["C", 0.5, 0.6667, 0.0638], ["C", 0.5, 0.1667, 0.0638], ["C", 0.6667, 0.5, 0.0638], ["C", 0.8333, 0.8333, 0.0638], ["C", 0.6667, 1.0, 0.0638], ["C", 0.8333, 0.3333, 0.0638], ["C", 0.0, 0.6667, 0.0638], ["C", 0.0, 0.1667, 0.0638], ["Si", 0.1667, 0.5, 0.1023], ["Si", 0.3333, 0.8333, 0.1023], ["Si", 0.1667, 1.0, 0.1023], ["Si", 0.3333, 0.3333, 0.1023], ["Si", 0.5, 0.6667, 0.1023], ["Si", 0.5, 0.1667, 0.1023], ["Si", 0.6667, 0.5, 0.1023], ["Si", 0.8333, 0.8333, 0.1023], ["Si", 0.6667, 1.0, 0.1023], ["Si", 0.8333, 0.3333, 0.1023], ["Si", 0.0, 0.6667, 0.1023], ["Si", 0.0, 0.1667, 0.1023], ["C", 0.1667, 0.6667, 0.1151], ["C", 0.3333, 0.0, 0.1151], ["C", 0.1667, 0.1667, 0.1151], ["C", 0.3333, 0.5, 0.1151], ["C", 0.5, 0.8333, 0.1151], ["C", 0.5, 0.3333, 0.1151], ["C", 0.6667, 0.6667, 0.1151], ["C", 0.8333, 0.0, 0.1151], ["C", 0.6667, 0.1667, 0.1151], ["C", 0.8333, 0.5, 0.1151], ["C", 0.0, 0.8333, 0.1151], ["C", 0.0, 0.3333, 0.1151], ["Si", 0.1667, 0.6667, 0.1534], ["Si", 0.3333, 0.0, 0.1534], ["Si", 0.1667, 0.1667, 0.1534], ["Si", 0.3333, 0.5, 0.1534], ["Si", 0.5, 0.8333, 0.1534], ["Si", 0.5, 0.3333, 0.1534], ["Si", 0.6667, 0.6667, 0.1534], ["Si", 0.8333, 0.0, 0.1534], ["Si", 0.6667, 0.1667, 0.1534], ["Si", 0.8333, 0.5, 0.1534], ["Si", 0.0, 0.8333, 0.1534], ["Si", 0.0, 0.3333, 0.1534], ["C", 1.0, 0.5, 0.1661], ["C", 0.1667, 0.8333, 0.1661], ["C", 0.0, 0.0, 0.1661], ["C", 0.1667, 0.3333, 0.1661], ["C", 0.3333, 0.6667, 0.1661], ["C", 0.3333, 0.1667, 0.1661], ["C", 0.5, 0.5, 0.1661], ["C", 0.6667, 0.8333, 0.1661], ["C", 0.5, 1.0, 0.1661], ["C", 0.6667, 0.3333, 0.1661], ["C", 0.8333, 0.6667, 0.1661], ["C", 0.8333, 0.1667, 0.1661], ["Si", 1.0, 0.5, 0.2046], ["Si", 0.1667, 0.8333, 0.2046], ["Si", 0.0, 0.0, 0.2046], ["Si", 0.1667, 0.3333, 0.2046], ["Si", 0.3333, 0.6667, 0.2046], ["Si", 0.3333, 0.1667, 0.2046], ["Si", 0.5, 0.5, 0.2046], ["Si", 0.6667, 0.8333, 0.2046], ["Si", 0.5, 1.0, 0.2046], ["Si", 0.6667, 0.3333, 0.2046], ["Si", 0.8333, 0.6667, 0.2046], ["Si", 0.8333, 0.1667, 0.2046], ["C", 0.1667, 0.6667, 0.2174], ["C", 0.3333, 0.0, 0.2174], ["C", 0.1667, 0.1667, 0.2174], ["C", 0.3333, 0.5, 0.2174], ["C", 0.5, 0.8333, 0.2174], ["C", 0.5, 0.3333, 0.2174], ["C", 0.6667, 0.6667, 0.2174], ["C", 0.8333, 0.0, 0.2174], ["C", 0.6667, 0.1667, 0.2174], ["C", 0.8333, 0.5, 0.2174], ["C", 0.0, 0.8333, 0.2174], ["C", 0.0, 0.3333, 0.2174], ["H", 0.1667, 0.6667, 0.2391], ["H", 0.3333, 0.0, 0.2391], ["H", 0.1667, 0.1667, 0.2391], ["H", 0.3333, 0.5, 0.2391], ["H", 0.5, 0.8333, 0.2391], ["H", 0.5, 0.3333, 0.2391], ["H", 0.6667, 0.6667, 0.2391], ["H", 0.8333, 0.0, 0.2391], ["H", 0.6667, 0.1667, 0.2391], ["H", 0.8333, 0.5, 0.2391], ["H", 0.0, 0.8333, 0.2391], ["H", 0.0, 0.3333, 0.2391], ["Ta", 0.6595, 0.1674, 0.6161], ["O", 0.8673, 0.9677, 0.7204], ["O", 0.5149, 0.9966, 0.59], ["O", 0.1646, 0.828, 0.5894], ["O", 0.7364, 0.1719, 0.9147], ["N", 0.0071, 0.7748, 0.91], ["O", 0.0217, 0.2837, 0.8218], ["Ta", 0.9143, 0.3147, 0.7959], ["O", 0.7631, 0.4796, 0.8645], ["O", 0.6886, 0.8109, 0.6389], ["O", 0.8799, 0.4522, 0.9171], ["O", 0.524, 0.8352, 0.9185], ["O", 0.7308, 0.6298, 0.8185], ["O", 0.0003, 0.7932, 0.8119], ["Nb", 0.8904, 0.6119, 0.8366], ["O", 0.6839, 0.6916, 0.6984], ["Nb", 0.8345, 0.7741, 0.7234], ["O", 0.3531, 0.2653, 0.8673], ["O", 0.92, 0.1874, 0.7681], ["O", 0.8972, 0.7905, 0.8611], ["Nb", 0.9918, 0.9363, 0.8844], ["O", 0.8282, 0.2538, 0.8646], ["O", 0.9885, 0.8057, 0.7006], ["Ta", 0.8929, 0.2907, 0.9376], ["O", 0.1736, 0.3372, 0.9691], ["O", 0.3654, 0.9608, 0.9133], ["Ta", 0.5469, 0.4204, 0.9393], ["N", 0.1835, 0.6779, 0.9203], ["O", 0.6824, 0.8312, 0.9671], ["Nb", 0.814, 0.1022, 0.7361], ["O", 0.9048, 0.4797, 0.8152], ["Nb", 0.3251, 0.4808, 0.6529], ["O", 0.3685, 0.8199, 0.8697], ["O", 0.6505, 0.3562, 0.9655], ["O", 0.3182, 0.1801, 0.5907], ["O", 0.0869, 0.6142, 0.7107], ["Nb", 0.7262, 0.3282, 0.8885], ["O", 0.825, 0.3059, 0.6362], ["Nb", 0.3587, 0.1716, 0.8943], ["O", 0.0985, 0.6831, 0.6449], ["O", 0.5941, 0.994, 0.6364], ["O", 0.1951, 0.9664, 0.8741], ["O", 0.6372, 0.0024, 0.7457], ["O", 0.8322, 0.9606, 0.818], ["Nb", 0.0003, 0.6569, 0.9372], ["O", 0.0044, 0.0018, 0.587], ["O", 0.4784, 0.9818, 0.9668], ["O", 0.3135, 0.1722, 0.9672], ["O", 0.3473, 0.6832, 0.9669], ["O", 0.6589, 0.8327, 0.5891], ["Nb", 0.0045, 0.6583, 0.6789], ["O", 0.9837, 0.4704, 0.9652], ["O", 0.1391, 0.4406, 0.641], ["Ta", 0.479, 0.3424, 0.6168], ["O", 0.0618, 0.6617, 0.8599], ["O", 0.6763, 0.9687, 0.8637], ["O", 0.3649, 0.6977, 0.5906], ["O", 0.8475, 0.4894, 0.6858], ["Nb", 0.8581, 0.1251, 0.8433], ["Nb", 0.8426, 0.8084, 0.8017], ["Nb", 0.182, 0.7846, 0.8867], ["O", 0.1353, 0.3074, 0.5898], ["O", 0.152, 0.0821, 0.9126], ["O", 0.8652, 0.6853, 0.5918], ["O", 0.9568, 0.4504, 0.7637], ["O", 0.984, 0.0894, 0.8655], ["O", 0.2915, 0.2875, 0.6342], ["Nb", 0.9141, 0.4771, 0.7284], ["O", 0.3163, 0.4693, 0.6875], ["Nb", 0.3492, 0.8264, 0.9426], ["Nb", 0.525, 0.8205, 0.6156], ["N", 0.566, 0.3051, 0.9093], ["O", 0.4178, 0.6837, 0.6433], ["Nb", 0.6904, 0.6711, 0.6585], ["N", 0.5391, 0.4969, 0.6446], ["O", 0.033, 0.2546, 0.9252], ["O", 0.5276, 0.2183, 0.635], ["O", 0.4848, 0.4914, 0.9693], ["Nb", 0.0307, 0.7733, 0.6184], ["Nb", 0.1635, 0.1896, 0.945], ["O", 0.1738, 0.8154, 0.9646], ["O", 0.8288, 0.1685, 0.9679], ["Ta", 0.9873, 0.3323, 0.6151], ["O", 0.7515, 0.173, 0.8119], ["O", 0.9906, 0.1602, 0.6319], ["O", 0.8695, 0.6671, 0.9654], ["N", 0.818, 0.1844, 0.5911], ["O", 0.8667, 0.6835, 0.6498], ["O", 0.8425, 0.9134, 0.9113], ["O", 0.8374, 0.2765, 0.7191], ["O", 0.8211, 0.5836, 0.7352], ["O", 0.8228, 0.7997, 0.7636], ["Ta", 0.1199, 0.1167, 0.6162], ["Ta", 0.6744, 0.7916, 0.9299], ["O", 0.6303, 0.3115, 0.5901], ["O", 0.3508, 0.3208, 0.9244], ["O", 0.0129, 0.4893, 0.5908], ["O", 0.504, 0.4843, 0.5894], ["O", 0.0217, 0.031, 0.9667], ["Nb", 0.5349, 0.965, 0.8849], ["N", 0.0983, 0.9507, 0.6348], ["O", 0.5352, 0.1335, 0.8736], ["N", 0.6397, 0.6069, 0.9229]]}, "definitions": "The barrier for holes is the channel's valence edge less the insulator's, and that for electrons is the insulator's conduction edge less the channel's. By our own rule, the glass's valence edge passes over one filled level for every 20 anions, which in oxides usually puts it 0.2 to 0.7 eV under the highest, and with nitrogen can put it further. Its conduction edge passes over up to as many empty levels that are spread over fewer than ten atoms.", "run_times": ["r²SCAN and HSE06 on the channel's crystal (8 atoms): 8 s on 16 vCPUs (Intel Xeon).", "melt, quench and vibrations of the glass with PET-MAD, 6 runs (101 atoms): 1,889 to 2,760 s each on 4 vCPUs (AMD EPYC).", "r²SCAN relaxation of the glass in the DFT code, 6 runs (101 atoms): 226 to 754 s each on 16 vCPUs (Intel Xeon).", "levels of the glass in the DFT code, once with HSE06 and twice with dielectric-dependent PBE0, 6 runs (101 atoms): 436 to 620 s each on 16 vCPUs (Intel Xeon).", "melt and quench of the insulator on the channel with PET-MAD, 10 runs (271 atoms): 538 to 1,910 s each on 16 vCPUs (AMD EPYC, Intel Xeon).", "r²SCAN relaxation of the stack in the DFT code, 10 runs (367 atoms): 286 to 766 s each on 16 vCPUs (Intel Xeon)."]}